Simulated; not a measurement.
{"formula": "Au5Cd8", "space_group": "I-43m", "property": "electric field gradients and quadrupole couplings", "method": {"name": "r²SCAN", "program": "dft", "known_error": "These runs use's own PAW data, which differ from the ground state's."}, "notes": ["The gradients are for atoms at rest. Vzz is the tensor's principal value of largest size. A coupling is the size of eQVzz/h, for the isotope's tabulated quadrupole moment Q (Stone, IAEA, INDC(NDS)-0833, 2021). A site's number counts its element's sites in the structure's order.", "Spin–orbit coupling is left out, which can move the gradients at and beside Au. In our tests it moved some heavy elements' by next to nothing, and Bi's in Bi₂Se₃ by over half."], "caution": "Some of these results are doubtful; see the notes after them.", "values": {"sites": {"Au1": {"Vzz_1e21_V_per_m2": 5.82, "asymmetry": 0.0, "Vzz_axis": "along ⟨111⟩", "isotope": "197Au", "quadrupole_coupling_size_MHz": 77.0, "highest_NQR_line_MHz": 38.5}, "Au2": {"Vzz_1e21_V_per_m2": 11.3, "asymmetry": 0.91, "Vzz_axis": "along ⟨110⟩", "isotope": "197Au", "quadrupole_coupling_size_MHz": 149, "highest_NQR_line_MHz": 84.0}, "Cd1": {"Vzz_1e21_V_per_m2": 7.08, "asymmetry": 0.0}, "Cd2": {"Vzz_1e21_V_per_m2": -8.27, "asymmetry": 0.51}}}, "structure": {"cell": {"a": 10.001}, "sites": [["Au", "8c", 0.1763, 0.1763, 0.1763], ["Au", "12e", 0.3586, 0, 0], ["Cd", "8c", 0.3914, 0.3914, 0.3914], ["Cd", "24g", 0.1868, 0.1868, 0.4642]], "relaxed_in": "r²SCAN", "starting_structure": "a calculated one from the Materials Project"}, "ground_state": {"method": "r²SCAN", "program": "dft", "energy_above_hull_meV_per_atom": 48, "magnetic_order": "none"}, "notes_on_the_results": {"notes": ["At Au1, a coarser mesh of k-points changes the gradient by 7%.", "By Löwdin's projections in the DFT code, Au1's d orbitals hold 9.81 electrons, and dxy + dx²−y² − (dxz + dyz)/2 − dz² is −0.02, with z along the axis of Vzz; Au2's d orbitals hold 9.81 electrons, and dxy + dx²−y² − (dxz + dyz)/2 − dz² is −0.02, with z along the axis of Vzz. These counts move charge from anions to cations, so they compare only between sites with like neighbours, and to about 0.03 electron. A positive imbalance makes Vzz more positive, but uneven p orbitals, which aren't counted, often outweigh it.", "The gradient at Au1 and Au2 is less sure than the known error says. Those of linear gold(I) were 11 to 38% too small, and those of square-planar gold(III) up to 1.9 mm/s off, most of all where the measured one is near zero.", "At Cd1 and Cd2, a coarser mesh of k-points may change the gradient by up to a quarter, or by 0.04 × 10²¹ V/m² where it is small.", "Where the asymmetry is near 1, Vzz's sign and axis say little."]}, "run_times": {"this_property": ["r²SCAN single point with electric field gradients (26 atoms, 6×6×6 k-mesh): 2.6 min on 4 vCPUs (Intel Xeon).", "r²SCAN single point with electric field gradients on a coarser k-mesh as a check (26 atoms, 5×5×5 k-mesh): 54 s on 4 vCPUs (Intel Xeon).", "r²SCAN single point (26 atoms, 6×6×6 k-mesh): 49 s on 16 vCPUs (Intel Xeon).", "Together these used 27 vCPU-minutes."]}}